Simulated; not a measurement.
{"material": "amorphous SiO₂/largely crystalline HfO₂ with an oxide layer of Sn", "family": "dipole layers between amorphous silica and largely crystalline hafnia", "design": {"dopant": "Sn", "codopant": null, "share": 50}, "added_cations_1e14_per_cm2": {"Sn": 7.26}, "method": "Learned potentials made this structure. NEP89 quenched the two films, and PET-MAD relaxed them, and then, with every mass set to 25 u, melted the middle of the stack at 5000 K, held it at 3200 K for 4.5 ps, cooled it to 1400 K in 9 ps and then to 100 K, and relaxed it. r²SCAN at 500 eV (PAW, Γ point, dipole correction) then relaxed it for up to 12 steps, towards 0.12 eV/Å. Atoms tagged 0 stayed where the potentials put them, and those tagged 2 moved as one body. The undoped stacks' and crystalline oxides' values were calculated beforehand in the DFT code, with the same PAW files. A threshold shift is the vacuum step of a blank, which is the same stack with a layer of HfO₂, less this stack's.", "check_against_measurements": "This method missed its check: for six elements, differences between mean shifts were 0.32 V off, where 0.25 was allowed and predicting no change gives 0.44. That supports a large change's direction, and not its size. The other quantities are unchecked. No measured shift was compared for Sn.", "limits": "There is no silicon channel, gate metal or fixed charge, and the layer was put at the interface by hand. The potentials have no explicit long-range electrostatics. PET-MAD's energies favour large dipoles more than r²SCAN's do, so it probably exaggerates differences between layers. The slab's free faces can set its gap. The melt's height is fixed by an assumed volume for each oxide, which the added thickness mostly repeats.", "note": "This is one small glass. Its step scatters from glass to glass by 0.6 to 1.2 V, depending on the layer, so only the mean of many is a prediction. A state's shares are as the DFT code divides it among the atoms, and another division would give other shares.", "zero_of_the_shifts": "The blank only adds HfO₂ to HfO₂, which should shift nothing, yet its vacuum step lies 0.26 ± 0.05 V from that of the stack with no layer, for an unknown cause. So the zero of these shifts is unsure by about that much, and those from the blank were mostly more negative than the measured ones. This layer's mean shift is negative from the blank and positive from the stack with no layer, so the calculation doesn't show which way it moves a threshold.", "threshold_shift_of_all_cells_V": {"mean": -0.005, "standard_error": 0.066, "cells": 121, "mean_from_the_stack_with_no_layer": 0.246}, "r2SCAN": {"vacuum_step_hafnia_less_silica_eV": -1.214, "slab_gap_eV": 2.045, "highest_filled_state_shares": {"O": 0.96, "Si": 0.0, "Hf": 0.04, "Sn": 0.0}, "lowest_empty_state_shares": {"O": 0.57, "Si": 0.01, "Hf": 0.03, "Sn": 0.38}, "threshold_shift_V": 0.112, "largest_force_left_eV_per_angstrom": 0.183, "dopants": {"Sn": {"effective_coordination_number": 4.62, "oxygen_bond_angstrom": 2.018, "share_of_its_oxygens_on_Si": 0.36, "share_of_its_oxygens_on_Hf": 0.54}}, "Si_O_Si_bridges": 40, "oxygens_on_one_Si": 16, "O_O_bonds": 0}, "structure_from_the_learned_potentials": {"cell_angstrom": [10.5, 10.5, 29.0], "elements": "O Si O Si O O Si Si O Si O Si O O O O Si O O O O Si Si O O O Si O O O O O Si O O O O Si O O O O Si O O Si Si Si O O O Si O O Si O O O O O O Si Si O O O O O Si Si Si Si O O O O O Hf O Hf O Hf O O O O Hf O O O Hf O O O Hf Hf O O O O O Hf O O O Hf O O O O O Hf Hf Hf Hf Hf Hf O O Hf O O O O Hf Hf O Hf O O Hf O Hf O O O O Hf Hf Hf O O O O Sn O Sn O O O Sn Sn O O O O O O O Sn O O O O O Sn Sn Sn", "tags": "110001111000001110101000011001101010100010010100000011001001111111111100121211121111221212211211111221221222122112122122212212122222111122121211111111111111111111111111", "positions_angstrom": [[6.144, 2.365, 18.824], [6.413, 2.312, 10.952], [5.775, 4.204, 5.386], [0.482, 7.724, 6.029], [7.397, 4.171, 7.396], [2.939, 3.468, 9.742], [5.51, 9.996, 10.849], [5.391, 7.666, 12.356], [8.693, 1.045, 15.334], [7.151, 4.893, 5.949], [1.87, 5.605, 8.264], [2.647, 4.184, 8.275], [4.549, 8.046, 6.287], [10.038, 4.964, 7.26], [6.797, 2.589, 9.426], [7.265, 5.361, 10.026], [5.844, 6.139, 9.742], [0.224, 9.252, 5.485], [8.035, 7.648, 9.358], [6.677, 8.81, 7.4], [5.34, 3.462, 11.411], [1.114, 0.074, 5.937], [10.056, 5.0, 5.629], [2.691, 8.866, 8.19], [0.391, 0.531, 7.305], [10.375, 3.107, 11.195], [3.962, 4.109, 10.855], [0.072, 7.45, 7.604], [1.223, 1.496, 5.156], [10.0, 5.899, 9.7], [4.937, 2.298, 16.572], [8.544, 4.627, 5.125], [2.721, 8.982, 9.844], [0.797, 4.043, 5.149], [2.932, 4.569, 12.056], [3.434, 2.932, 5.44], [6.838, 9.907, 9.91], [5.918, 7.465, 6.918], [4.088, 4.281, 7.539], [10.306, 6.548, 5.147], [2.918, 4.685, 15.536], [8.363, 1.619, 7.49], [0.286, 5.98, 8.285], [7.898, 2.086, 11.624], [2.669, 10.062, 5.991], [8.149, 7.039, 13.24], [9.507, 0.617, 8.113], [7.537, 9.067, 8.745], [5.611, 6.534, 8.21], [2.092, 7.518, 5.977], [8.942, 9.605, 8.218], [4.738, 3.371, 6.343], [5.426, 1.056, 11.151], [9.632, 1.163, 9.651], [7.131, 2.637, 7.88], [1.788, 3.089, 7.402], [8.723, 6.729, 11.773], [5.706, 2.26, 7.113], [6.842, 6.506, 5.981], [9.064, 5.565, 16.655], [4.279, 9.403, 10.022], [9.47, 1.748, 11.154], [3.572, 6.148, 16.125], [2.278, 7.527, 10.459], [5.831, 7.34, 10.828], [4.0, 7.06, 12.841], [5.523, 9.292, 12.322], [1.896, 10.113, 10.722], [4.66, 2.525, 18.215], [8.534, 6.388, 10.212], [1.808, 2.898, 5.765], [3.081, 8.616, 6.625], [0.1, 0.708, 17.768], [2.06, 8.972, 23.871], [9.943, 9.044, 16.324], [5.56, 8.97, 23.867], [1.896, 0.122, 20.206], [7.234, 6.419, 19.697], [0.748, 8.357, 18.79], [3.811, 2.573, 23.433], [2.076, 5.664, 20.219], [0.379, 1.415, 19.708], [1.11, 3.115, 19.168], [7.305, 5.074, 18.18], [3.813, 4.042, 22.042], [7.312, 4.041, 22.051], [10.127, 5.016, 15.081], [2.069, 6.529, 23.816], [8.793, 8.461, 13.69], [0.31, 4.045, 22.055], [7.309, 2.568, 23.438], [0.453, 5.431, 18.234], [5.867, 7.501, 18.712], [9.059, 6.528, 23.823], [3.858, 6.419, 19.591], [7.331, 1.044, 19.665], [7.299, 7.876, 16.22], [5.534, 5.464, 20.288], [9.125, 5.305, 20.148], [2.064, 3.721, 23.863], [7.314, 1.316, 21.852], [9.605, 9.325, 18.373], [3.818, 6.571, 21.857], [0.302, 1.319, 21.857], [6.425, 10.304, 15.561], [5.563, 5.16, 22.339], [0.308, 9.291, 22.057], [7.313, 6.569, 21.861], [3.044, 7.577, 15.542], [3.809, 9.29, 22.051], [9.058, 3.72, 23.871], [7.117, 5.576, 16.15], [9.239, 4.247, 18.327], [3.811, 7.822, 23.444], [1.274, 8.438, 15.281], [0.31, 7.824, 23.451], [9.06, 5.161, 22.347], [8.42, 5.783, 14.248], [5.561, 1.277, 23.803], [7.31, 7.821, 23.447], [3.809, 1.316, 21.851], [5.615, 10.443, 20.186], [7.312, 9.288, 22.053], [5.562, 6.526, 23.817], [0.312, 6.702, 19.741], [0.308, 2.573, 23.441], [5.209, 2.2, 14.01], [5.561, 10.404, 22.334], [0.312, 6.571, 21.865], [9.058, 8.972, 23.875], [2.058, 10.408, 22.34], [5.558, 3.719, 23.864], [1.983, 4.115, 17.713], [10.407, 3.477, 16.717], [3.564, 1.509, 18.759], [8.81, 7.709, 19.305], [2.058, 1.281, 23.808], [9.058, 10.408, 22.341], [0.194, 1.594, 15.878], [2.063, 5.161, 22.341], [5.166, 6.002, 16.043], [9.056, 1.278, 23.814], [2.978, 6.098, 17.654], [0.607, 6.66, 15.287], [6.636, 1.835, 15.403], [0.743, 5.498, 12.949], [3.574, 2.677, 14.985], [2.385, 1.937, 13.09], [10.074, 0.706, 12.253], [2.132, 2.332, 16.286], [3.717, 10.151, 19.378], [1.187, 3.536, 12.563], [0.173, 3.165, 14.268], [7.329, 3.645, 15.692], [1.497, 8.511, 13.217], [1.097, 0.062, 14.715], [3.911, 3.951, 18.354], [8.893, 2.44, 19.236], [7.565, 10.138, 18.109], [6.038, 8.976, 17.344], [6.531, 7.089, 13.338], [3.399, 8.245, 19.696], [4.463, 5.415, 10.092], [9.224, 0.018, 20.128], [4.287, 9.737, 17.476], [1.389, 0.054, 12.637], [8.266, 9.483, 15.277], [2.149, 6.762, 12.273]]}, "structure_after_r2SCAN": {"cell_angstrom": [10.5, 10.5, 29.0], "elements": "O Si O Si O O Si Si O Si O Si O O O O Si O O O O Si Si O O O Si O O O O O Si O O O O Si O O O O Si O O Si Si Si O O O Si O O Si O O O O O O Si Si O O O O O Si Si Si Si O O O O O Hf O Hf O Hf O O O O Hf O O O Hf O O O Hf Hf O O O O O Hf O O O Hf O O O O O Hf Hf Hf Hf Hf Hf O O Hf O O O O Hf Hf O Hf O O Hf O Hf O O O O Hf Hf Hf O O O O Sn O Sn O O O Sn Sn O O O O O O O Sn O O O O O Sn Sn Sn", "tags": "110001111000001110101000011001101010100010010100000011001001111111111100121211121111221212211211111221221222122112122122212212122222111122121211111111111111111111111111", "positions_angstrom": [[6.899, 2.966, 19.01], [6.431, 2.32, 10.962], [5.775, 4.204, 5.386], [0.482, 7.724, 6.029], [7.397, 4.171, 7.396], [2.911, 3.536, 9.778], [5.495, 10.02, 10.852], [5.507, 7.704, 12.386], [9.461, 1.425, 15.255], [7.151, 4.893, 5.949], [1.87, 5.605, 8.264], [2.647, 4.184, 8.275], [4.549, 8.046, 6.287], [10.038, 4.964, 7.26], [6.819, 2.587, 9.431], [7.303, 5.391, 10.086], [5.889, 6.17, 9.748], [0.224, 9.252, 5.485], [8.017, 7.614, 9.27], [6.677, 8.81, 7.4], [5.374, 3.472, 11.418], [1.114, 0.074, 5.937], [10.056, 5.0, 5.629], [2.691, 8.866, 8.19], [0.391, 0.531, 7.305], [10.226, 3.217, 11.179], [4.012, 4.133, 10.86], [0.072, 7.45, 7.604], [1.223, 1.496, 5.156], [10.017, 5.883, 9.692], [5.926, 2.911, 16.656], [8.544, 4.627, 5.125], [2.72, 8.95, 9.815], [0.797, 4.043, 5.149], [3.069, 4.617, 12.107], [3.434, 2.932, 5.44], [6.831, 9.882, 9.922], [5.918, 7.465, 6.918], [4.088, 4.281, 7.539], [10.306, 6.548, 5.147], [3.628, 5.199, 15.522], [8.363, 1.619, 7.49], [0.286, 5.98, 8.285], [7.89, 2.07, 11.654], [2.669, 10.062, 5.991], [8.387, 7.39, 13.133], [9.507, 0.617, 8.113], [7.537, 9.067, 8.745], [5.611, 6.534, 8.21], [2.092, 7.518, 5.977], [8.942, 9.605, 8.218], [4.738, 3.371, 6.343], [5.441, 1.076, 11.166], [9.63, 1.179, 9.648], [7.131, 2.637, 7.88], [1.788, 3.089, 7.402], [8.854, 6.959, 11.672], [5.706, 2.26, 7.113], [6.842, 6.506, 5.981], [9.815, 6.095, 16.501], [4.228, 9.497, 10.052], [9.452, 1.782, 11.143], [4.256, 6.69, 16.064], [2.454, 7.484, 10.501], [5.844, 7.374, 10.832], [4.182, 6.991, 12.937], [5.493, 9.328, 12.327], [1.702, 10.011, 10.488], [5.474, 3.09, 18.286], [8.573, 6.425, 10.187], [1.808, 2.898, 5.765], [3.081, 8.616, 6.625], [0.885, 1.062, 17.598], [2.827, 9.397, 23.705], [10.51, 9.294, 16.13], [6.327, 9.395, 23.701], [2.64, 0.549, 20.024], [7.993, 6.874, 19.565], [1.47, 8.741, 18.497], [4.578, 2.998, 23.267], [2.819, 6.091, 20.04], [1.122, 1.831, 19.543], [1.88, 3.52, 19.035], [8.035, 5.535, 18.041], [4.58, 4.467, 21.876], [8.079, 4.466, 21.885], [10.633, 5.304, 14.858], [2.836, 6.954, 23.65], [9.004, 8.856, 13.437], [1.077, 4.47, 21.888], [8.077, 2.993, 23.272], [1.15, 5.882, 18.097], [6.638, 7.955, 18.546], [9.827, 6.953, 23.656], [4.614, 6.889, 19.477], [8.101, 1.505, 19.541], [7.911, 8.348, 16.064], [6.301, 5.917, 20.129], [9.862, 5.736, 19.968], [2.831, 4.146, 23.697], [8.081, 1.741, 21.686], [10.334, 9.747, 18.187], [4.586, 6.995, 21.691], [1.07, 1.744, 21.69], [7.116, 10.841, 15.415], [6.33, 5.584, 22.173], [1.075, 9.716, 21.891], [8.08, 6.994, 21.694], [3.674, 8.09, 15.484], [4.576, 9.715, 21.884], [9.825, 4.144, 23.705], [7.824, 6.146, 16.094], [9.948, 4.689, 18.119], [4.579, 8.246, 23.278], [1.826, 8.745, 15.148], [1.077, 8.249, 23.285], [9.827, 5.585, 22.181], [8.881, 6.269, 14.2], [6.329, 1.701, 23.637], [8.078, 8.246, 23.281], [4.576, 1.74, 21.685], [6.399, 10.857, 20.004], [8.079, 9.713, 21.887], [6.329, 6.951, 23.651], [1.048, 7.158, 19.586], [1.076, 2.997, 23.275], [6.036, 2.897, 14.055], [6.328, 10.829, 22.168], [1.079, 6.996, 21.699], [9.825, 9.396, 23.709], [2.826, 10.832, 22.174], [6.325, 4.143, 23.698], [2.674, 4.627, 17.645], [11.213, 3.942, 16.572], [4.384, 2.007, 18.67], [9.569, 8.183, 19.223], [2.826, 1.705, 23.642], [9.826, 10.833, 22.175], [1.037, 1.977, 15.717], [2.83, 5.586, 22.175], [5.838, 6.432, 15.961], [9.824, 1.702, 23.648], [3.673, 6.619, 17.582], [1.365, 6.86, 14.865], [7.536, 2.34, 15.35], [0.803, 5.568, 12.708], [4.576, 3.43, 15.222], [2.396, 1.917, 12.251], [10.096, 0.764, 12.247], [2.97, 2.738, 16.091], [4.475, 10.635, 19.243], [1.308, 3.573, 12.262], [0.732, 3.387, 14.169], [8.354, 4.113, 15.648], [1.802, 8.738, 13.095], [1.606, 0.34, 14.551], [4.639, 4.468, 18.266], [9.664, 2.851, 19.002], [8.303, 10.632, 17.93], [6.748, 9.49, 17.248], [6.778, 7.288, 13.304], [4.159, 8.72, 19.521], [4.533, 5.401, 10.069], [9.979, 0.445, 19.964], [5.006, 10.251, 17.327], [1.48, 0.171, 12.358], [8.895, 9.925, 15.067], [2.299, 6.842, 12.354]]}, "run_times": ["melt and quench of 2 cells with the learned potential PET-MAD, 64 runs (168 atoms): 2,210 to 6,397 s each on 4 vCPUs (AMD EPYC, Intel Xeon).", "r²SCAN relaxation, 126 runs (168 atoms): 108 to 1,826 s each on 16 vCPUs (AMD EPYC, Intel Xeon).", "HSE06 single point, 4 runs (168 atoms): 455 to 894 s each on 16 vCPUs (AMD EPYC, Intel Xeon)."]}